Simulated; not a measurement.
{"formula": "Mn2Sc2O7", "space_group": "Fd-3m", "property": "barrier to an ion's migration", "of": {"ion": "Sc", "charge": 3, "mechanism": "vacancy", "path": "the easiest"}, "method": {"name": "HSE06 in a supercell, on paths from nudged elastic bands in the learned potential PET-OMat", "program": "The DFT code, with UPET 0.3.1 and ASE 3.30 for the paths", "known_error": "In our tests on 21 barriers of charged defects in insulators, nearly all of them vacancies, HSE06 missed the measured one by 0.16 eV on average and was too low in 17, where r²SCAN missed by 0.13 eV; none of those had a charge of over 2, for which supercells err more; none of those tests was on a magnet."}, "notes": ["The barrier is the least energy, above the lowest form of one isolated vacancy, at which the hops that were found join into an endless path. The energy to make the vacancy, its binding to other defects, and zero-point motion are left out.", "The potential's own figures and the size corrections come from structures that the learned potential PET-OMat relaxed and DFT didn't. The potential was trained on PBE, and has no notion of charge.", "Each energy has its own size correction, for the strain between the defect and its periodic copies, which the potential finds in a cell of 176 atoms. By a sum over point charges, the charge's interaction with its copies makes the barrier too high by about 0.8 eV divided by the static permittivity, which wasn't calculated.", "HSE06 samples the supercell's whole zone with one special k-point.", "The search follows a limited number of forms and hops, and can miss a lower path.", "Fixed settings of the search for hops, unless a run says otherwise: BFGS relaxes the defect's forms to 0.015 eV/Å or for 150 steps, whichever comes first. Each hop is first relaxed halfway along, in up to 5 of the roomiest ways past the atoms in between. Only hops that may bear on a barrier, and a few more, get a band, by one of those ways. Another way gets one only if its middle lies below that band's top, so a lower way can be missed. A band starts with 5 to 9 images between its ends, and has springs of 1 eV/Å² and the improved tangent. FIRE moves it to 0.3 eV/Å or for 25 steps, and then, with its top image climbing and looser limits for the others, to 0.04 eV/Å or for 80 steps. A band that passes a resting place is split there. A top image that hasn't settled is then moved on its own, by BFGS. A hop is given up if its ends relax to other places, if over 0.12 eV/Å is left on its top image, or if an atom jumps over 2.2 Å between images. In a larger cell BFGS relaxes each form and saddle to 0.01 eV/Å or for 110 steps, with a saddle kept from moving along its unstable mode, or along its band if none is found. It counts as lost there if its fastest atom's distance to one of its 4 nearest neighbours changes by over 0.3 Å. Any band still running 120 minutes into the search is stopped, and so is any relaxation at 180 minutes.", "Fixed settings of the denser bands in PET-OMat: up to 12 hops that still have no saddle, and may decide the easiest path or the barrier that was asked for, get such bands from two starts, and keep the lower. Those have 7 to 35 images between their ends, whatever number the run has set, and springs of 5 eV/Å². FIRE moves them whole for up to 250 steps, and only then do their top images climb, by BFGS. They are given up 220 minutes into the search, and in this potential the search's other two limits on time are 180 minutes longer than usual.", "Fixed settings of DFT's correction of a hop: it takes up to 10 quasi-Newton steps, which start from the potential's force constants and move no atom over 0.2 Å. They end once the next is predicted to change the energy by under 0.02 eV, or 0.06 after the last that is allowed, and that change is added. A saddle whose first forces reach 0.15 eV/Å (rms) is also tested by a step off it, if any step is left. HSE06 takes its own such steps after the semilocal functional's, from that one's geometry and force constants wherever it has settled the cell.", "The remaining notes are on the crystal's structure and ground state.", "In our tests on oxides, the gap in r²SCAN with a U missed measured ones by 0.5 eV on average, and was about as often too wide as too narrow.", "r²SCAN+U can choose the wrong magnetic order, or give one to a crystal that really has none."], "caution": "Some of these results are doubtful; see the notes after them.", "values": {"barrier_eV": 1.96, "path_crosses_the_crystal": "in all three directions", "hops_calculated_in_DFT": [{"between": "two Sc sites", "length_Å": 3.39, "direction": "along ⟨110⟩", "saddle_above_the_lowest_form_eV": 1.96}], "neighbours_of_the_moving_ion": {"at_the_limiting_saddle": "4 O at 1.91 to 2.10 Å, 3 more O at 2.46 to 2.50 Å and 3 Mn at 2.63 to 2.94 Å", "nearest_other_atom_there": "Sc at 2.91 Å", "nearest_O_there_had_they_not_moved": "1.66 to 2.04 Å", "nearest_O_when_it_is_on_its_lattice_site": "8 at 2.08 to 2.32 Å"}, "size_correction_in_the_barrier_eV": -0.08, "by_the_learned_potential_alone": {"barrier_eV": 2.43, "energies_along_the_limiting_hop_without_size_correction_eV": [0.0, 0.42, 2.05, 2.5, 2.51, 2.5, 1.93, 0.35, 0.0], "limiting_hop_bows_by_Å": 1.0}}, "structure": {"origin_choice": 2, "cell": {"a": 9.59}, "sites": [["Mn", "16c", 0, 0, 0], ["Sc", "16d", 0.5, 0.5, 0.5], ["O", "8b", 0.375, 0.375, 0.375], ["O", "48f", 0.3351, 0.125, 0.125]], "relaxed_in": "r²SCAN+U (U = 1.7 eV on Mn)", "starting_structure": "a calculated one from the Materials Project"}, "ground_state": {"method": "r²SCAN+U", "program": "dft", "energy_above_hull_meV_per_atom": 0, "magnetic_order": "ferromagnetic"}, "notes_on_the_results": {"notes": ["The supercell has 88 atoms and repeats every 9.6 Å, with the crystal's lattice held. The vacancy is made by removing Sc³⁺, against a uniform background charge, so no polaron goes with it. A real vacancy may take a lower charge than that. The lattice is r²SCAN+U's, and HSE06's own could give another barrier. The potential has no notion of charge, so its own energies may be those of another charge.", "For comparison, r²SCAN+U by the DFT code puts the limiting saddle 2.19 eV above the same form of the vacancy, with the same correction for the cell's size, where HSE06 has 1.96.", "The supercell's net moment is 48.0 μB with the vacancy at rest, and 48.0 at the saddle. Each was started from one pattern of spins, and other states of the spins or orbitals, which weren't searched, could shift the barrier.", "On the vacancy as r²SCAN+U had relaxed it, HSE06 found forces of 0.17 eV/Å (rms), and took 1 step, which moved atoms by up to 0.03 Å. On the saddle as r²SCAN+U had relaxed it, HSE06 found forces of 0.17 eV/Å (rms), and took 1 step, which moved atoms by up to 0.05 Å.", "To the potential this lattice is squeezed, with a mean pressure of 7.6 GPa, which can shift its own values. PET-OMat learned the oxides and fluorides of Mn with a Hubbard U. PET-OMat takes no spins as input, and learned mostly from parallel ones.", "In the supercell the potential has 2.51 eV for the saddle that limits its own easiest path, and on the same structures, with no atom moved, a second potential, MACE-MPA-0, has 2.59 eV."]}, "run_times": {"this_property": ["PBEsol+U single point (22 atoms, 16 k-points, spin-polarised): 9 s on 4 vCPUs (AMD EPYC).", "HSE06 single point, 7 runs (spin-polarised): from 16 s (22 atoms, 16 k-points) to 2.1 min (87 atoms, 1 k-point, charged cell) on 16 vCPUs (AMD EPYC), summing to 10 min.", "r²SCAN+U single point, 6 runs (spin-polarised): from 11 s (22 atoms, 16 k-points) to 55 s (87 atoms, 1 k-point, charged cell) on 4 vCPUs (AMD EPYC), summing to 4.4 min.", "The learned potential PET-OMat, relaxations and nudged elastic bands for a vacancy's hops, then single points of the smaller cell in MACE-MPA-0 (87 atoms, at least 1 path, minima and saddles relaxed again with 175 atoms): 3.0 min on 16 vCPUs (AMD EPYC).", "The learned potential PET-OMat, finite-difference Hessian to precondition DFT's steps, 2 runs (87 atoms): 86 to 87 s each on 4 vCPUs (AMD EPYC).", "Together these used 4.0 vCPU-hours."]}}